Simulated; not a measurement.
{"formula": "Ag2SeO4", "space_group": "I-42m", "property": "Bader charges", "method": {"name": "r²SCAN, with Bader's analysis of the density", "program": "our DFT code", "known_error": "In our tests on over 100 crystals, our DFT code's and VASP's mean charges of an element differed by 0.01 e in the median, and by about 0.3 e at most, in perchlorates, where our DFT code's match a calculation with all the electrons."}, "notes": ["A Bader charge is not an oxidation state: in a salt it's usually smaller, and in an alloy it also counts how the atoms share the space.", "Our own script averages the atoms' charges, and gives any maximum of the density on a bond between two like atoms of a non-metal or metalloid to those atoms.", "The remaining notes are on the crystal's structure and ground state.", "r²SCAN puts Cu's and Ag's filled d levels too high, so such a compound's gap is typically 0.8 to 1.5 eV too narrow, and can close."], "values": {"mean_charges_e": {"Ag": 0.71, "Se": 2.9, "O": -1.08}, "mean_basin_volumes_Å3": {"Ag": 19.5, "Se": 8.2, "O": 15.3}}, "structure": {"cell": {"a": 6.122, "c": 5.948}, "sites": [["Ag", "4d", 0, 0.5, 0.25], ["Se", "2a", 0, 0, 0], ["O", "8i", 0.1587, 0.1587, 0.1558]], "relaxed_in": "r²SCAN", "starting_structure": "a calculated one from the Alexandria database"}, "ground_state": {"method": "r²SCAN", "program": "our DFT code", "energy_above_hull_meV_per_atom": 29, "magnetic_order": "none"}, "notes_on_the_results": {"notes": ["The basins leave out 3% of the cell, where the density is under 0.001 electrons per bohr³.", "The remaining notes are on the crystal's structure and ground state.", "The crystal lies 29 meV per atom above another structure of this formula, a measured one (COD 7209359) in space group Fddd."]}, "run_times": {"this_property": ["Our DFT code, r²SCAN single point with Bader charges (7 atoms, 7×7×7 k-mesh): 11 s on 4 vCPUs (AMD EPYC)."]}}